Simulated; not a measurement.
{"formula": "CaY2Sc", "space_group": "P4/mmm", "property": "magnetic ordering temperature, exchange couplings and magnons", "method": {"name": "r²SCAN linear response, with a classical Monte Carlo", "program": "The DFT code and UppASD 6.0.2"}, "notes": ["The spins are turned slightly, with all the electrons free to relax, and the energy is mapped on E = −Σ J e·e over pairs of unit vectors, so a positive J favours parallel spins.", "The Curie–Weiss temperature is much rougher than an ordering temperature, and can have the wrong sign where couplings compete.", "A coupling's neighbours are the number of such pairs that an atom of its first site has, on average."], "caution": "Some of these results are doubtful; see the notes after them.", "structure": {"cell": {"a": 3.712, "c": 9.77}, "sites": [["Ca", "1a", 0, 0, 0], ["Y", "2h", 0.5, 0.5, 0.2907], ["Sc", "1b", 0, 0, 0.5]], "relaxed_in": "r²SCAN", "starting_structure": "a calculated one from the Alexandria database"}, "values": {"neel_temperature_K": 403, "mean_field_temperature_K": 523, "curie_weiss_temperature_K": -304, "model_keeps_the_order": true, "magnon_bandwidth_meV": 558, "fastest_magnon_speed_km_per_s": 150, "slowest_magnon_speed_km_per_s": 97, "mean_spins_with_what_they_induce_μB": {"Y": 0.96}, "chief_couplings": [{"pair": "Y–Y", "distance_Å": 3.71, "neighbours": 4, "spins": "parallel", "J_meV": 18.4}, {"pair": "Y–Y", "distance_Å": 4.09, "neighbours": 1, "spins": "opposed", "J_meV": -10.2}, {"pair": "Y–Y", "distance_Å": 5.25, "neighbours": 4, "spins": "parallel", "J_meV": -9.6}, {"pair": "Y–Y", "distance_Å": 5.52, "neighbours": 4, "spins": "opposed", "J_meV": -9.8}, {"pair": "Y–Y", "distance_Å": 5.68, "neighbours": 1, "spins": "opposed", "J_meV": -16.3}, {"pair": "Y–Y", "distance_Å": 6.65, "neighbours": 4, "spins": "opposed", "J_meV": -6.8}]}, "ground_state": {"method": "r²SCAN", "program": "dft", "energy_above_hull_meV_per_atom": 75, "magnetic_order": "antiferromagnetic"}, "notes_on_the_results": {"notes": ["In this calculation it is a metal.", "All of one atom's couplings add up to: Y +135 meV. In such a sum each counts as positive where it favours this order. The model fades them out between 12 and 24 Å, and each sum is of the faded ones, though the chief couplings are given whole. In the model, parallel spins lie 107 meV per spin above this order, with the structure held.", "In the model this order is stable against every small turn, so no spiral, canting or other order lies lower.", "Moments this small change their size as they turn, which the model leaves out, so the temperatures may be wrong by a factor of two or more. Couplings that oppose this order cancel 35% of those that favour it. The Monte Carlo's figure is sensitive to errors in that share.", "The magnons are from linear spin-wave theory without anisotropy. The higher magnons would be broadened by the electrons' spin flips. The model holds these small moments at a fixed size, so its magnons may be far off.", "The response is on a k-mesh of 845 points, with a smearing of 0.1 eV.", "A metal's distant couplings converge slowly. In our test on 142 metals of up to 16 atoms, by the force theorem, a k-mesh 1.5 times as fine, with the couplings faded out by 36 Å, changed the mean-field temperature by a median 1%. It changed those stiffnesses and magnon speeds that we would give as values by a median 3%, and one in ten by over 14%, and it reversed the order's stability against small turns in 9 of the metals.", "The remaining notes are on the crystal's structure and ground state.", "DFT often gives a metal weak moments that the real one lacks, so this one's may not be real."]}, "run_times": {"this_property": ["r²SCAN single point (4 atoms, 100 k-points, spin-polarised, light settings): 12 s on 4 vCPUs (Intel Xeon).", "r²SCAN single point with exchange couplings (4 atoms, 845 k-points, spin-polarised): 12 min on 16 vCPUs (Intel Xeon).", "UppASD, classical Heisenberg Monte Carlo temperature scan with the model's ground state and spin waves (2 spins and 857 couplings per cell, supercells of some thousands of spins): 6.1 min on 2 vCPUs (AMD EPYC).", "Together these used 3.4 vCPU-hours."]}}